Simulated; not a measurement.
{"formula": "K2Sn2S5", "space_group": "C2/c", "property": "electronic permittivity and Born charges", "method": {"name": "HSE06 perturbation theory, with the ions held, on the structure from r²SCAN+rVV10", "program": "dft", "known_error": "In our tests of HSE06 on 19 crystals without moments, the electronic permittivity was typically 2% from the measured one, and at worst 35% too low."}, "notes": ["Those differ slightly, which adds to the error of any difference between the runs, and can by itself fail a check.", "The indices and the reflectance, at normal incidence, hold well below the gap and above the vibrations, and the polarisability is by Clausius and Mossotti's relation. A single permittivity is a mean over directions, and the single index and the reflectance follow from the mean electronic permittivity. The principal indices are listed lowest first, and the birefringence is their spread.", "Tensors have x along a and y in the plane of a and b, and a Born tensor is that of the atom at its site's listed position, with a row for each direction of the field. An element's sites are numbered in the structure's order.", "The structure's stability wasn't tested in HSE06.", "The values leave out spin–orbit coupling.", "The remaining notes are on the crystal's structure and ground state.", "The gap in r²SCAN+rVV10 is typically 20 to 30% too narrow, by our tests."], "caution": "Some of these results are doubtful; see the notes after them.", "structure": {"cell": {"a": 11.04, "b": 7.705, "c": 11.628, "beta": 108.19}, "sites": [["K", "8f", 0.2219, 0.1653, 0.3177], ["Sn", "8f", 0.0934, 0.3419, 0.9416], ["S", "4e", 0, 0.8236, 0.25], ["S", "8f", 0.02, 0.3677, 0.1191], ["S", "8f", 0.1965, 0.0476, 0.0396]], "relaxed_in": "r²SCAN+rVV10", "starting_structure": "a calculated one from the Materials Project"}, "values": {"electronic_permittivity": 4.92, "refractive_index": 2.22, "principal_refractive_indices": [2.112, 2.219, 2.318], "birefringence": 0.206, "reflectance_below_the_gap": 0.143, "electronic_polarisability_Å3_per_formula_unit": 31.8, "electronic_permittivity_tensor": [[4.93, 0, -0.03], [0, 4.46, 0], [-0.03, 0, 5.37]], "born_charges_e": [{"site": "K", "mean": 1.25, "tensor": [[1.19, -0.08, 0.01], [-0.04, 1.3, -0.16], [0.01, 0.01, 1.27]]}, {"site": "Sn", "mean": 3.5, "tensor": [[3.74, -1.16, 0.34], [-1.3, 3.24, -0.17], [0.22, 0.63, 3.53]]}, {"site": "S1", "mean": -1.91, "tensor": [[-1.26, 0, -0.43], [0, -1.52, 0], [-0.17, 0, -2.94]]}, {"site": "S2", "mean": -1.85, "tensor": [[-1.98, 0.68, 0.34], [0.67, -1.84, 0.05], [0.22, -0.09, -1.73]]}, {"site": "S3", "mean": -1.95, "tensor": [[-2.33, 0.51, -0.47], [0.55, -1.94, 0.39], [-0.37, 0.2, -1.59]]}]}, "ground_state": {"method": "r²SCAN+rVV10", "program": "dft", "energy_above_hull_meV_per_atom": 0, "magnetic_order": "none"}, "notes_on_the_results": {"notes": ["The field's k-mesh was a little too coarse. So HSE06's response is corrected by two thirds of the change that r²SCAN shows from that mesh to a converged one, since HSE06's electronic permittivity changed by about that share in our tests. Uncorrected, the mean electronic permittivity is 4.82."]}, "run_times": {"this_property": ["HSE06 single point (18 atoms, 15 k-points): 20 s on 16 vCPUs (Intel Xeon).", "HSE06 DFPT permittivity and Born charges with their ground state (18 atoms, 15 k-points): 12 min on 32 vCPUs (AMD EPYC).", "r²SCAN DFPT permittivity and Born charges with their ground state (18 atoms, 15 k-points): 45 s on 16 vCPUs (AMD EPYC).", "r²SCAN DFPT permittivity and Born charges with their ground state (18 atoms, 36 k-points, further k-points of its own for the field's response): 25 s on 16 vCPUs (AMD EPYC).", "Together these used 7.0 vCPU-hours."]}}